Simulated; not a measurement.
{"formula": "Sr2Ni2Zn15", "space_group": "R-3m", "property": "optical response and colour of a metal", "method": {"name": "r²SCAN", "program": "dft", "known_error": "In our tests on 21 metals, its reflectance near 633 nm missed the measured one by 4 percentage points in the median, but by 19 to 28 in copper, TiN and AuAl₂, and in an earlier test by 38 in VN."}, "notes": ["The spectrum is that of independent particles, without local fields or spin–orbit coupling. The free electrons' damping isn't calculated, but taken as 0.1 eV. The transitions between bands are smeared by 0.1 eV, and their lifetimes, which would smooth peaks and dips, are left out.", "A reflectance is a flat surface's at normal incidence, and the colour is that of its mirror reflection in daylight. They and ε are means over polarisations. The film is free-standing and has that mean ε, and the sunlight is AM1.5G. The sphere is far smaller than the wavelength, and a value for a range is a mean over photon energy.", "The lowest plasmon is taken as the first energy at which ε₁ rises through zero with an ε₂ under 2, or under 5 if that zero is sharp. The strongest peak of energy loss can lie far higher. Over 8 eV ε₁ often grazes zero, so the plasmon can be many eV wide, and another zero could have counted. Its energy hasn't been tested against measurement."], "values": {"unscreened_plasma_energy_of_free_electrons_eV": 3.93, "least_unscreened_plasma_energy_over_polarisations_eV": 3.51, "polarisation_of_plasmon_and_onset": "along c", "lowest_plasmon_eV": 12.09, "interband_onset_eV": null, "reflectance_percent": {"450 nm": 65, "550 nm": 67, "633 nm": 68, "650 nm": 68}, "permittivity_at_633_nm": {"ε1": -13, "ε2": 21}, "interband_ε2": {"0.5 eV": 153, "0.75 eV": 80, "1 eV": 48, "1.25 eV": 35, "1.5 eV": 27, "2 eV": 21, "3 eV": 11, "5 eV": 5.0}, "plasmonic_quality_−ε1/ε2_at_633_nm": 0.59, "colour_CIELAB": {"L*": 85, "a*": 0, "b*": 1, "C*": 1}, "sunlight_absorbed_by_an_opaque_piece_percent": 28, "daylight_through_a_10_nm_film_percent": 21, "width_of_hyperbolic_range_eV": 0.0, "absorption_of_a_small_sphere_in_water_um2_per_um3": {"400 to 700 nm": 15, "700 to 1350 nm": 3.5}, "mean_interband_ε2_from_800_to_2500_nm": 60}, "structure": {"cell": {"a": 8.984, "c": 13.02}, "sites": [["Sr", "6c", 0, 0, 0.3395], ["Ni", "6c", 0, 0, 0.0972], ["Zn", "9d", 0.5, 0, 0.5], ["Zn", "18f", 0.2786, 0, 0], ["Zn", "18h", 0.1632, 0.8368, 0.1783]], "relaxed_in": "r²SCAN", "starting_structure": "a calculated one from the Alexandria database"}, "ground_state": {"method": "r²SCAN", "program": "dft", "energy_above_hull_meV_per_atom": 71, "magnetic_order": "none"}, "notes_on_the_results": {"notes": ["The free electrons' plasma energy is 3.93 eV (3.5 across c and 4.7 along c). The plasmon is given for light polarised along c, where the crystal conducts best. With the transitions between bands, the lowest plasmon lies at 12.09 eV, where that polarisation's ε₁ rises through zero and ε₂, with the free electrons' part, is 0.75.", "For light polarised along c, the ε₂ of the transitions between bands is already over 1 at 0.3 eV, the lowest energy that is looked at, so no onset is given. A clear window, in which it stays under 1 just above the plasmon, is looked for only where the plasmon lies under 5 eV.", "At 633 nm, depending on the polarisation, it reflects 69% across c and 66% along c, a contrast of 2 points by the unrounded values.", "The absorption of a small sphere of it in water has no strong, clear peak between 0.5 and 5 eV, but rises to 109 μm² per μm³ by 5 eV. The sphere's plasmon needs ε₁ near −3.5 and a small ε₂."]}, "run_times": {"this_property": ["r²SCAN single point with independent-particle optics (19 atoms, 200 k-points, 232 bands, k·p interpolation between the k-points): 4.2 min on 4 vCPUs (AMD EPYC)."]}}